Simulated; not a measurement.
{"formula": "Ag3InTiTe4", "space_group": "P-43m", "property": "orbital make-up of the electronic states", "method": {"name": "r²SCAN+rVV10, with Löwdin's projections of the states", "program": "our DFT code", "known_error": "In our tests on 61 crystals, our DFT code and VASP agreed within 0.05 eV on a centre and 1 point on a share nine times in ten, but another choice of orbitals often changes a share by 10 to 60% of itself, and typically moves a centre by 0.1 eV, or by 0.3 for an early metal's d and 0.7 for a metal's p."}, "notes": ["Our DFT code projects the states on free atoms' orbitals, made orthogonal by Löwdin's method, and our own script averages over energy, so counts and shares are approximate.", "A shell's centre is the mean energy of the middle 80% of its filled states, over all its element's atoms, and its marks are the means around their 10% and 90% points. Its count includes its share of the bonds, so a formally empty shell has one too.", "The shares of the highest filled and the lowest empty state are means over any states that are degenerate with them. Those within 0.3 eV can differ, since a flatter band nearby can outweigh that state.", "The rest of the states lies in shells that aren't named, such as most elements' outer s, or in no orbital, as between the atoms. Most metals' empty p shells aren't projected on, so their neighbours' counts and shares take in part of that weight.", "These states are calculated without spin–orbit coupling, which would split In 5p and Te 5p.", "The remaining notes are on the crystal's structure and ground state.", "r²SCAN+rVV10 puts Cu's and Ag's filled d levels too high, so such a compound's gap is typically 0.6 to 1.1 eV too narrow, and can close.", "With spin–orbit coupling a gap in r²SCAN+rVV10 is usually too narrow, so it needn't be nearer the real one than the gap without."], "structure": {"cell": {"a": 6.628}, "sites": [["Ag", "3c", 0, 0.5, 0.5], ["In", "1a", 0, 0, 0], ["Ti", "1b", 0.5, 0.5, 0.5], ["Te", "4e", 0.2698, 0.2698, 0.2698]], "relaxed_in": "r²SCAN+rVV10", "starting_structure": "a calculated one from the Open Quantum Materials Database"}, "values": {"filled_shells": {"Ag 4d": {"electrons_per_atom": 9.9, "centre_eV": -3.96, "lower_mark_eV": -4.6, "upper_mark_eV": -2.4}, "In 5s": {"electrons_per_atom": 1.8, "centre_eV": -3.33, "lower_mark_eV": -6.3, "upper_mark_eV": -0.1}, "In 5p": {"electrons_per_atom": 1.2, "centre_eV": null, "lower_mark_eV": null, "upper_mark_eV": -1.5}, "Ti 3d": {"electrons_per_atom": 2.9, "centre_eV": -1.64, "lower_mark_eV": -4.9, "upper_mark_eV": -0.1}, "Te 5s": {"electrons_per_atom": 1.8, "centre_eV": -11.08, "lower_mark_eV": -11.4, "upper_mark_eV": -8.3}, "Te 5p": {"electrons_per_atom": 4.6, "centre_eV": -2.53, "lower_mark_eV": -4.7, "upper_mark_eV": -0.5}}, "shares_within_0.3_eV_of_the_valence_band_top_percent": {"Te 5p": 37, "Ti 3d": 25, "In 5s": 22, "Ag 4d": 6, "Te 5s": 5, "the rest": 4}, "shares_within_0.3_eV_of_the_conduction_band_bottom_percent": {"Ti 3d": 68, "In 5p": 11, "Te 5p": 10, "Te 5s": 3, "Ag 4d": 2, "the rest": 6}, "shares_of_the_highest_filled_state_percent": {"Te 5p": 79, "Ag 4d": 18, "the rest": 2}, "shares_of_the_lowest_empty_state_percent": {"Ti 3d": 65, "In 5p": 15, "Te 5p": 6, "Te 5s": 4, "Ag 4d": 2, "the rest": 7}}, "ground_state": {"method": "r²SCAN+rVV10", "program": "our DFT code", "energy_above_hull_meV_per_atom": 150, "magnetic_order": "none"}, "notes_on_the_results": {"notes": ["Part of In 5p lies far down, among the s bands, which pull its lower mark down to −11.1 eV, and can pull its centre too, which comes out at −4.19 eV, so neither is given as a value.", "Energies are from the valence-band top, and states are counted down to −12 eV, or −17 for In 5s, In 5p, Ti 3d, Te 5s and Te 5p. A shell may have gaps between its marks, so its centre is a mean and needn't be a level. Weight in a distant band can pull a mark far out, and the centre too."]}, "run_times": {"this_property": ["Our DFT code, r²SCAN+rVV10 single point with density of states (9 atoms, 4×4×4 k-mesh, 9×9×9 k-mesh for the density of states): 19 s on 16 vCPUs (AMD EPYC)."]}}